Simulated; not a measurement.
{"formula": "Na2MnGe2Se6", "space_group": "I4/mcm", "property": "effective masses", "method": {"name": "r²SCAN+rVV10 without spin–orbit coupling or phonons, as the bare bands' conductivity masses, averaged over each edge's carriers at 300 K", "program": "The DFT code and BoltzTraP2 26.3.1", "known_error": "We have no test on magnets, whose masses depend strongly on the functional."}, "notes": ["A carrier's mass is the harmonic mean over directions.", "The distance to the next band is the least at one k-point, among the states within 0.1 eV of the edge.", "The moments are held in their order, which a real crystal may have lost at 300 K. Another order, even of nearly the same energy, can halve or double a heavy mass.", "The remaining notes are on the crystal's structure and ground state.", "Without a U, the gap in r²SCAN+rVV10 of a compound with moments on an open d shell can be several times too narrow.", "r²SCAN+rVV10 can choose the wrong magnetic order, or give one to a crystal that really has none."], "structure": {"cell": {"a": 7.745, "c": 18.98}, "sites": [["Na", "8f", 0, 0, 0.1116], ["Mn", "4b", 0, 0.5, 0.25], ["Ge", "8g", 0, 0.5, 0.0848], ["Se", "8h", 0.1639, 0.6639, 0], ["Se", "16l", 0.1712, 0.6712, 0.3411]], "relaxed_in": "r²SCAN+rVV10", "starting_structure": "a measured one from the Crystallography Open Database"}, "values": {"electron_mass_mₑ": 0.73, "electron_masses_by_direction_mₑ": {"in the ab plane": 0.77, "along c": 0.67}, "electron_density_of_states_mass_mₑ": 0.71, "effective_density_of_conduction_states_at_300_K_per_cm3": 1.5e+19, "distance_to_the_next_conduction_band_of_its_spin_eV": 0.0, "hole_mass_mₑ": 1.8, "hole_masses_by_direction_mₑ": {"in the ab plane": 1.3, "along c": 7.8}, "hole_density_of_states_mass_mₑ": 4.5, "effective_density_of_valence_states_at_300_K_per_cm3": 2.4e+20, "distance_to_the_next_valence_band_of_its_spin_eV": 0.0}, "ground_state": {"method": "r²SCAN+rVV10", "program": "dft", "energy_above_hull_meV_per_atom": 6, "magnetic_order": "antiferromagnetic"}, "notes_on_the_results": {"notes": ["The magnetic cell is twice as large as the crystal's primitive cell. That folds the bands, so the next band can be the same one, brought from another wavevector."]}, "run_times": {"this_property": ["r²SCAN+rVV10 single point with band energies, 8 runs (44 atoms, 32 k-points, spin-polarised): from 52 s (bands at 15 k-points) to 7.7 min (bands at 239 k-points) on 16 vCPUs (AMD EPYC), summing to 35 min.", "BoltzTraP2, band interpolation and Boltzmann transport (44 atoms, 20 bands, 384 irreducible k-points): 8 s on 4 vCPUs (Intel Xeon).", "Together these used 9.3 vCPU-hours."]}}